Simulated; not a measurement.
{"formula": "NbVMo", "space_group": "I4mm", "property": "electric field gradients and quadrupole couplings", "method": {"name": "r²SCAN", "program": "dft", "known_error": "In our tests on 74 crystals, 83 quadrupole couplings of various elements lay typically 10% from the measured ones, and within 25% four times in five, though small ones can be far off."}, "notes": ["The gradients are for atoms at rest. Vzz is the tensor's principal value of largest size. A coupling is the size of eQVzz/h, for the isotope's tabulated quadrupole moment Q (Stone, IAEA, INDC(NDS)-0833, 2021)."], "caution": "Some of these results are doubtful; see the notes after them.", "structure": {"cell": {"a": 3.133, "c": 9.517}, "sites": [["Nb", "2a", 0, 0, 0], ["V", "2a", 0, 0, 0.3245], ["Mo", "2a", 0, 0, 0.6728]], "relaxed_in": "r²SCAN", "starting_structure": "a calculated one from the Alexandria database"}, "values": {"sites": {"Nb": {"Vzz_1e21_V_per_m2": -3.02, "asymmetry": 0.0, "Vzz_axis": "along c (towards a neighbouring V)", "isotope": "93Nb", "quadrupole_coupling_size_MHz": 23.4, "highest_NQR_line_MHz": 3.9}, "V": {"Vzz_1e21_V_per_m2": 0.46, "asymmetry": 0.0, "isotope": "51V", "quadrupole_coupling_size_MHz": 0.577, "highest_NQR_line_MHz": 0.124}, "Mo": {"Vzz_1e21_V_per_m2": 0.88, "asymmetry": 0.0, "isotope": "95Mo", "quadrupole_coupling_size_MHz": 0.47, "highest_NQR_line_MHz": 0.141}}}, "ground_state": {"method": "r²SCAN", "program": "dft", "energy_above_hull_meV_per_atom": 51, "magnetic_order": "none"}, "notes_on_the_results": {"notes": ["By Löwdin's projections, Nb's d orbitals hold 4.39 electrons, and dxy + dx²−y² − (dxz + dyz)/2 − dz² is 0.00, with z along the axis of Vzz. These counts move charge from anions to cations, so they compare only between sites with like neighbours, and to about 0.03 electron. A positive imbalance makes Vzz more positive, but uneven p orbitals, which aren't counted, often outweigh it.", "At V and Mo, a coarser mesh of k-points may change the gradient by up to a quarter, or by 0.04 × 10²¹ V/m² where it is small.", "The remaining notes are on the crystal's structure and ground state.", "Another structure of this formula, one built by analogy with a form of NbVCr, in space group Imma, lies 13 meV per atom below the crystal."]}, "run_times": {"this_property": ["r²SCAN single point with electric field gradients (3 atoms, 21,952 k-points): 17 s on 16 vCPUs (AMD EPYC).", "r²SCAN single point with electric field gradients (3 atoms, 9,000 k-points): 26 s on 4 vCPUs (AMD EPYC).", "r²SCAN single point (3 atoms, 4,608 k-points): 19 s on 4 vCPUs (AMD EPYC).", "Together these used 7.5 vCPU-minutes."]}}